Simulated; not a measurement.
{"formula": "SrHf(AsO4)2", "space_group": "C2/m", "property": "Seebeck coefficient against doping and temperature", "of": {"carriers": "holes"}, "method": {"name": "Boltzmann equation at a constant relaxation time, on r²SCAN's bands with spin–orbit coupling", "program": "The DFT code and BoltzTraP2 26.3.1", "known_error": "In our only tests with gaps over 1 eV in r²SCAN, on three oxides and TiCoSb, whose gaps reach 2.2 eV, it fell short of all 14 measured coefficients, typically by a third."}, "notes": ["BoltzTraP2 interpolated the bands from 388 k-points that symmetry leaves distinct, and misses further points near the edges by about 1 meV.", "Each mass is that of one parabolic band with as many holes and the same conductivity or Seebeck coefficient.", "While one sign of carrier conducts, the coefficient depends on how the relaxation time changes with energy, and not on its length. The second set of values has scattering in proportion to the density of states, which in doped crystals missed measurements by more, nearly always falling short, and sometimes had the wrong sign.", "Doping only moves the Fermi level in the static crystal's bands, which is crude at 10²¹ per cm³. Phonon drag and polarons are left out, and whether the crystal can be so doped or so heated isn't calculated.", "The remaining notes are on the crystal's structure and ground state.", "The gap in r²SCAN is typically 20 to 30% too narrow, by our tests."], "caution": "Some of these results are doubtful; see the notes after them.", "values": {"net_doping_per_cm3": [1e+18, 1e+19, 1e+20, 1e+21], "seebeck_coefficient_microvolt_per_K": {"300 K": [743, 545, 347, 156], "600 K": [798, 600, 401, 202], "900 K": [826, 627, 429, 229]}, "seebeck_coefficient_with_scattering_by_density_of_states_microvolt_per_K": {"300 K": [711, 513, 319, 157], "600 K": [803, 604, 407, 213], "900 K": [828, 629, 431, 231]}, "seebeck_coefficient_by_axis_microvolt_per_K": {"best conducting": {"300 K": [754, 555, 358, 164], "600 K": [801, 603, 404, 203], "900 K": [820, 622, 423, 222]}, "second": {"300 K": [702, 504, 306, 115], "600 K": [775, 577, 379, 188], "900 K": [833, 635, 438, 248]}, "third": {"300 K": [681, 483, 284, 83], "600 K": [806, 609, 413, 245], "900 K": [946, 749, 552, 366]}}, "conductivity_over_relaxation_time_1e18_per_ohm_m_s": {"300 K": [0.0059, 0.059, 0.59, 5.6], "600 K": [0.0052, 0.052, 0.52, 5.1], "900 K": [0.0048, 0.048, 0.48, 4.7]}, "conductivity_over_relaxation_time_by_axis_1e18_per_ohm_m_s": {"best conducting": {"300 K": [0.014, 0.14, 1.4, 14], "600 K": [0.013, 0.13, 1.3, 13], "900 K": [0.012, 0.12, 1.2, 12]}, "second": {"300 K": [0.0029, 0.029, 0.28, 2.2], "600 K": [0.0019, 0.019, 0.19, 1.7], "900 K": [0.0017, 0.017, 0.17, 1.6]}, "third": {"300 K": [0.00052, 0.0052, 0.05, 0.34], "600 K": [0.00032, 0.0032, 0.031, 0.27], "900 K": [0.00041, 0.0041, 0.041, 0.42]}}, "fermi_level_below_the_valence_band_top_eV": {"300 K": [-0.16, -0.1, -0.04, 0.03], "600 K": [-0.37, -0.25, -0.13, 0.0], "900 K": [-0.6, -0.42, -0.24, -0.04]}, "conductivity_mass_in_electron_masses": {"300 K": [4.8, 4.8, 4.8, 5.1], "600 K": [5.4, 5.4, 5.4, 5.6], "900 K": [5.9, 5.9, 5.9, 6.0]}, "seebeck_mass_in_electron_masses": {"300 K": [6.9, 6.9, 6.9, 6.4], "600 K": [5.3, 5.3, 5.2, 4.9], "900 K": [4.4, 4.4, 4.3, 4.1]}, "highest_power_factor_over_relaxation_time_1e10_W_per_m_K2_s": {"300 K": 14, "600 K": 21, "900 K": 24}, "doping_at_that_power_factor_per_cm3": {"300 K": 8e+20, "600 K": 1e+21, "900 K": 1e+21}, "seebeck_coefficient_at_that_power_factor_microvolt_per_K": {"300 K": 171, "600 K": 202, "900 K": 229}, "gap_of_these_bands_eV": 4.63}, "structure": {"cell": {"a": 8.433, "b": 5.583, "c": 7.578, "beta": 92.24}, "sites": [["Sr", "2a", 0, 0, 0], ["Hf", "2c", 0, 0, 0.5], ["As", "4i", 0.3667, 0, 0.7268], ["O", "4i", 0.2374, 0, 0.5525], ["O", "4i", 0.2939, 0, 0.9258], ["O", "8j", 0.0193, 0.2503, 0.296]], "relaxed_in": "r²SCAN", "starting_structure": "a calculated one, made by putting other elements into a structure from the Materials Project or the Crystallography Open Database and relaxing it with the learned potential PET-OMat"}, "ground_state": {"method": "r²SCAN", "program": "dft", "energy_above_hull_meV_per_atom": 7, "magnetic_order": "none"}, "notes_on_the_results": {"notes": ["The bands have a gap of 4.63 eV, against a gap of 4.63 eV without spin–orbit coupling.", "Within 0.3 eV of their top, the valence bands have maxima at the zone-boundary point k = (1, 0, 0) (one valley) and at the zone-boundary point k = (0, 0, 0.5) (one valley, 0.23 eV lower). Here k is in the reciprocal axes of the conventional cell. Valleys with a barrier of under 15 meV between them count as one.", "The values without an axis are for grains of all orientations side by side. In so low a symmetry the axes are the conductivity's principal ones, which are found anew at each doping and temperature. It can conduct under 5% as well along the third as it does at best, so the coefficient there is of little use.", "The highest power factor is sought among the dopings of 10¹⁷ to 10²¹ per cm³ that give the coefficient the carriers' own sign, and leave the Fermi level within 0.5 eV of the gap. At 600 and 900 K it is still rising at one of those limits."]}, "run_times": {"this_property": ["r²SCAN+SOC single point with band energies, 3 runs (12 atoms, 48 k-points): from 23 s (bands at 72 k-points) to 46 s (bands at 189 k-points) on 16 vCPUs (AMD EPYC), summing to 1.7 min.", "BoltzTraP2, band interpolation and Boltzmann transport (12 atoms, 9 bands, 388 irreducible k-points): 9 s on 4 vCPUs (AMD EPYC).", "BoltzTraP2, band interpolation and search for valleys (12 atoms, 9 bands, 388 irreducible k-points): 4 s on 4 vCPUs (AMD EPYC).", "Together these used 28 vCPU-minutes."]}}